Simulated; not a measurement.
{"formula": "Ba2ScRuO6", "space_group": "Fm-3m", "property": "effective masses", "method": {"name": "r²SCAN without spin–orbit coupling or phonons, as the bare bands' conductivity masses, averaged over each edge's carriers at 300 K", "program": "The DFT code and BoltzTraP2 26.3.1", "known_error": "We have no test on magnets, whose masses depend strongly on the functional."}, "notes": ["The distance to the next band is the least at one k-point, among the states within 0.1 eV of the edge.", "The masses are averaged over magnetic domains.", "The moments are held in their order, which a real crystal may have lost at 300 K. Another order, even of nearly the same energy, can halve or double a heavy mass.", "The remaining notes are on the crystal's structure and ground state.", "r²SCAN can choose the wrong magnetic order, or give one to a crystal that really has none."], "caution": "Some of these results are doubtful; see the notes after them.", "structure": {"cell": {"a": 8.138}, "sites": [["Ba", "8c", 0.25, 0.25, 0.25], ["Sc", "4a", 0, 0, 0], ["Ru", "4b", 0.5, 0.5, 0.5], ["O", "24e", 0.2587, 0, 0]], "relaxed_in": "r²SCAN", "starting_structure": "a calculated one from the Alexandria database"}, "values": {"electron_mass_mₑ": 0.79, "electron_density_of_states_mass_mₑ": 1.4, "effective_density_of_conduction_states_at_300_K_per_cm3": 4.4e+19, "distance_to_the_next_conduction_band_of_its_spin_eV": 0.58, "hole_mass_mₑ": 2.6, "hole_density_of_states_mass_mₑ": 3.3, "effective_density_of_valence_states_at_300_K_per_cm3": 1.5e+20, "distance_to_the_next_valence_band_of_its_spin_eV": 0.29}, "ground_state": {"method": "r²SCAN", "program": "dft", "energy_above_hull_meV_per_atom": 0, "magnetic_order": "antiferromagnetic"}, "notes_on_the_results": {"notes": ["The gap of these bands, 0.74 eV, is well under HSE06's, 2.00, so their edges may be other states than the real ones, or have other shapes.", "The magnetic cell is twice as large as the crystal's primitive cell. That folds the bands, so the next band can be the same one, brought from another wavevector.", "The remaining notes are on the crystal's structure and ground state.", "Without a U, the gap in r²SCAN of a compound with moments on an open d shell can be several times too narrow.", "The ground state leaves out spin–orbit coupling, which is strong on Ru, and can change or remove the moments, and with them the order and any gap."]}, "run_times": {"this_property": ["r²SCAN single point with band energies, 5 runs (20 atoms, 150 k-points, spin-polarised): from 13 s (bands at 30 k-points) to 40 s (bands at 320 k-points) on 16 vCPUs (AMD EPYC), summing to 2.5 min.", "BoltzTraP2, band interpolation and Boltzmann transport (20 atoms, 8 bands, 336 irreducible k-points): 5 s on 4 vCPUs (AMD EPYC).", "Together these used 40 vCPU-minutes."]}}